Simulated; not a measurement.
{"material": "amorphous SiO₂/largely crystalline HfO₂ with an oxide layer of 75% Ba and 25% Ge", "family": "dipole layers between amorphous silica and largely crystalline hafnia", "design": {"dopant": "Ba", "codopant": "Ge", "share": 25}, "added_cations_1e14_per_cm2": {"Ba": 5.44, "Ge": 1.81}, "method": "Learned potentials made this structure. NEP89 quenched the two films, and PET-MAD relaxed them, and then, with every mass set to 25 u, melted the middle of the stack at 5000 K, held it at 3200 K for 4.5 ps, cooled it to 1400 K in 9 ps and then to 100 K, and relaxed it. r²SCAN at 500 eV (PAW, Γ point, dipole correction) then relaxed it for up to 12 steps, towards 0.12 eV/Å. Atoms tagged 0 stayed where the potentials put them, and those tagged 2 moved as one body. The undoped stacks' and crystalline oxides' values were calculated beforehand in the DFT code, with the same PAW files. A threshold shift is the vacuum step of a blank, which is the same stack with a layer of HfO₂, less this stack's.", "check_against_measurements": "This method missed its check: for six elements, differences between mean shifts were 0.32 V off, where 0.25 was allowed and predicting no change gives 0.44. That supports a large change's direction, and not its size. The other quantities are unchecked. No measured shift was compared for Ba. No measured shift was compared for Ge.", "limits": "There is no silicon channel, gate metal or fixed charge, and the layer was put at the interface by hand. The potentials have no explicit long-range electrostatics. PET-MAD's energies favour large dipoles more than r²SCAN's do, so it probably exaggerates differences between layers. The slab's free faces can set its gap. The melt's height is fixed by an assumed volume for each oxide, which the added thickness mostly repeats.", "note": "This is one small glass. Its step scatters from glass to glass by 0.6 to 1.2 V, depending on the layer, so only the mean of many is a prediction. A state's shares are as the DFT code divides it among the atoms, and another division would give other shares.", "zero_of_the_shifts": "The blank only adds HfO₂ to HfO₂, which should shift nothing, yet its vacuum step lies 0.26 ± 0.05 V from that of the stack with no layer, for an unknown cause. So the zero of these shifts is unsure by about that much, and those from the blank were mostly more negative than the measured ones.", "threshold_shift_of_all_cells_V": {"mean": -1.152, "standard_error": 0.093, "cells": 126, "mean_from_the_stack_with_no_layer": -0.889}, "r2SCAN": {"vacuum_step_hafnia_less_silica_eV": -0.542, "slab_gap_eV": 4.337, "highest_filled_state_shares": {"O": 0.95, "Si": 0.0, "Hf": 0.04, "Ba": 0.0, "Ge": 0.0}, "lowest_empty_state_shares": {"O": 0.39, "Si": 0.0, "Hf": 0.61, "Ba": 0.0, "Ge": 0.0}, "threshold_shift_V": -1.135, "largest_force_left_eV_per_angstrom": 0.108, "dopants": {"Ba": {"effective_coordination_number": 5.53, "oxygen_bond_angstrom": 2.731, "share_of_its_oxygens_on_Si": 0.7, "share_of_its_oxygens_on_Hf": 0.4}, "Ge": {"effective_coordination_number": 3.92, "oxygen_bond_angstrom": 1.751, "share_of_its_oxygens_on_Si": 0.5, "share_of_its_oxygens_on_Hf": 0.38}}, "Si_O_Si_bridges": 41, "oxygens_on_one_Si": 15, "O_O_bonds": 0}, "structure_from_the_learned_potentials": {"cell_angstrom": [10.5, 10.5, 30.0], "elements": "O O O O Si O O Si Si Si O O Si O O O O Si Si O O O O O Si Si O Si O O O O O Si Si Si O Si Si Si Si O O O O O O Si O O O O O O O O O O Si Si Si O O Si O O Si O O O Si O O O Hf O O Hf O O O Hf O O Hf O Hf Hf O O O O Hf Hf Hf O O O Hf Hf O O O O O O O Hf Hf Hf Hf O O Hf Hf O O O O Hf O O Hf Hf O Hf O Hf O O O Hf O O O O O O Hf O O O O O Ba O Ba O Ge O Ba O O O O O Ba O Ba Ge O Ba", "tags": "010010111110011101101110100110101000000001110010011010100001000001101110212112121222212221121112211222222211111112221111121121121212121222221211111111111111111111", "positions_angstrom": [[6.782, 2.084, 7.682], [6.308, 5.996, 12.333], [2.41, 1.189, 8.48], [6.141, 0.869, 5.443], [0.25, 6.474, 12.014], [6.708, 7.78, 6.711], [0.796, 7.616, 12.952], [10.459, 1.239, 11.582], [9.376, 6.155, 9.354], [5.69, 9.35, 16.054], [2.409, 2.814, 11.794], [4.824, 8.987, 5.564], [7.979, 6.825, 7.129], [7.05, 1.061, 12.371], [4.657, 6.035, 10.259], [10.094, 7.024, 10.59], [10.348, 5.186, 8.364], [2.543, 0.342, 9.894], [10.102, 4.504, 14.173], [9.706, 1.882, 8.085], [1.331, 0.627, 10.959], [8.814, 6.654, 17.266], [8.221, 5.374, 10.083], [5.014, 4.557, 7.88], [5.461, 0.78, 11.474], [10.426, 5.354, 6.749], [1.465, 5.712, 6.297], [1.159, 3.776, 12.039], [2.248, 9.304, 9.439], [2.702, 5.34, 8.575], [10.415, 2.9, 11.452], [10.083, 3.88, 6.192], [10.249, 0.856, 13.109], [9.359, 0.531, 8.919], [7.016, 2.098, 6.07], [4.957, 0.007, 6.171], [5.346, 5.989, 5.621], [6.513, 0.741, 8.539], [1.21, 9.049, 8.203], [5.143, 7.518, 6.231], [9.977, 2.309, 6.538], [10.463, 5.314, 15.536], [6.946, 8.224, 16.169], [1.055, 3.94, 13.642], [9.336, 6.486, 6.254], [7.905, 10.429, 8.558], [3.892, 0.431, 10.742], [2.366, 6.455, 7.448], [0.948, 1.643, 6.204], [5.466, 9.778, 12.24], [6.176, 1.123, 10.042], [7.331, 5.355, 7.318], [9.634, 5.58, 12.981], [8.602, 1.874, 5.73], [4.153, 3.521, 10.046], [1.222, 7.476, 7.993], [6.362, 3.542, 5.669], [3.753, 7.246, 7.094], [2.174, 0.802, 6.884], [4.754, 6.054, 11.947], [5.979, 4.816, 6.599], [10.334, 9.829, 8.478], [5.356, 10.391, 7.768], [4.13, 4.898, 9.196], [1.809, 9.721, 6.855], [1.233, 5.269, 11.435], [3.927, 3.264, 11.626], [3.577, 0.885, 6.063], [9.319, 0.787, 10.511], [4.148, 4.601, 12.489], [7.24, 7.006, 17.215], [8.545, 7.534, 8.449], [7.597, 5.588, 22.731], [0.525, 1.784, 18.771], [2.345, 6.707, 23.028], [2.374, 6.903, 20.916], [2.383, 5.331, 16.919], [9.347, 1.455, 23.029], [7.554, 1.986, 18.807], [7.595, 8.114, 22.539], [4.139, 4.416, 18.826], [4.095, 4.123, 24.128], [4.087, 2.867, 22.544], [5.845, 8.079, 24.49], [2.345, 1.458, 23.029], [5.502, 10.112, 17.461], [5.847, 6.706, 23.022], [4.094, 9.372, 24.126], [2.348, 5.273, 24.557], [5.56, 9.495, 20.38], [10.428, 9.604, 19.086], [0.592, 8.113, 22.541], [7.351, 8.393, 20.459], [10.422, 1.402, 15.142], [4.047, 2.961, 20.371], [5.848, 5.271, 24.551], [0.593, 2.864, 22.546], [5.816, 6.914, 20.913], [6.018, 0.627, 19.161], [5.846, 1.456, 23.027], [9.346, 2.828, 24.499], [2.343, 8.08, 24.497], [5.845, 0.02, 24.554], [2.346, 0.022, 24.555], [4.095, 0.341, 22.735], [7.595, 2.864, 22.543], [6.928, 7.449, 18.76], [9.448, 5.77, 19.11], [7.679, 3.215, 20.44], [0.642, 2.873, 20.412], [4.004, 8.218, 20.464], [7.641, 4.844, 19.074], [9.162, 3.237, 14.359], [0.595, 9.369, 24.126], [7.596, 9.368, 24.124], [9.346, 0.018, 24.556], [9.325, 1.7, 20.835], [9.336, 0.674, 16.629], [4.043, 6.978, 18.876], [9.333, 0.735, 18.668], [9.219, 7.246, 20.646], [7.596, 0.339, 22.737], [2.457, 5.66, 19.019], [5.727, 5.595, 19.201], [9.345, 8.077, 24.494], [0.752, 8.341, 20.317], [5.824, 4.154, 20.655], [7.597, 4.122, 24.124], [5.918, 1.691, 20.933], [9.344, 5.271, 24.553], [4.289, 1.64, 18.9], [0.596, 4.12, 24.13], [2.347, 1.766, 20.96], [5.844, 2.831, 24.495], [2.482, 9.345, 19.965], [0.596, 0.337, 22.736], [0.598, 5.586, 22.737], [2.344, 2.831, 24.501], [9.347, 6.705, 23.024], [4.087, 8.116, 22.541], [9.549, 4.287, 20.559], [4.094, 5.59, 22.736], [0.347, 4.45, 18.328], [0.752, 6.906, 18.93], [2.414, 0.27, 17.702], [8.071, 8.896, 13.268], [4.27, 6.121, 15.245], [6.266, 10.441, 14.962], [6.905, 10.137, 13.369], [1.159, 10.405, 15.267], [9.773, 8.285, 15.137], [6.132, 5.84, 17.047], [4.336, 8.663, 15.537], [2.215, 4.207, 20.363], [4.935, 2.175, 12.206], [7.851, 10.003, 19.467], [7.284, 7.866, 10.959], [3.933, 7.168, 12.705], [7.634, 3.708, 11.946], [0.958, 4.358, 16.679], [1.11, 2.726, 16.118], [2.802, 9.354, 13.207]]}, "structure_after_r2SCAN": {"cell_angstrom": [10.5, 10.5, 30.0], "elements": "O O O O Si O O Si Si Si O O Si O O O O Si Si O O O O O Si Si O Si O O O O O Si Si Si O Si Si Si Si O O O O O O Si O O O O O O O O O O Si Si Si O O Si O O Si O O O Si O O O Hf O O Hf O O O Hf O O Hf O Hf Hf O O O O Hf Hf Hf O O O Hf Hf O O O O O O O Hf Hf Hf Hf O O Hf Hf O O O O Hf O O Hf Hf O Hf O Hf O O O Hf O O O O O O Hf O O O O O Ba O Ba O Ge O Ba O O O O O Ba O Ba Ge O Ba", "tags": "010010111110011101101110100110101000000001110010011010100001000001101110212112121222212221121112211222222211111112221111121121121212121222221211111111111111111111", "positions_angstrom": [[6.782, 2.084, 7.682], [6.293, 6.183, 12.298], [2.41, 1.189, 8.48], [6.141, 0.869, 5.443], [0.253, 6.584, 11.956], [6.708, 7.78, 6.711], [0.752, 7.728, 12.914], [10.441, 1.36, 11.518], [9.389, 6.19, 9.34], [5.453, 9.586, 15.93], [2.384, 2.916, 11.91], [4.824, 8.987, 5.564], [7.979, 6.825, 7.129], [7.017, 1.158, 12.316], [4.676, 6.051, 10.21], [10.14, 7.108, 10.51], [10.348, 5.186, 8.364], [2.526, 0.362, 9.894], [9.926, 4.664, 14.05], [9.706, 1.882, 8.085], [1.318, 0.72, 10.932], [8.584, 6.886, 17.088], [8.247, 5.421, 10.091], [5.014, 4.557, 7.88], [5.439, 0.826, 11.454], [10.426, 5.354, 6.749], [1.465, 5.712, 6.297], [1.112, 3.881, 12.008], [2.226, 9.32, 9.454], [2.702, 5.34, 8.575], [10.418, 3.01, 11.317], [10.083, 3.88, 6.192], [10.178, 1.027, 13.036], [9.359, 0.531, 8.919], [7.016, 2.098, 6.07], [4.957, 0.007, 6.171], [5.346, 5.989, 5.621], [6.513, 0.741, 8.539], [1.21, 9.049, 8.203], [5.143, 7.518, 6.231], [9.977, 2.309, 6.538], [10.224, 5.501, 15.404], [6.746, 8.52, 16.052], [0.888, 4.054, 13.598], [9.336, 6.486, 6.254], [7.905, 10.429, 8.558], [3.866, 0.449, 10.744], [2.366, 6.455, 7.448], [0.948, 1.643, 6.204], [5.48, 9.831, 12.213], [6.13, 1.164, 10.011], [7.331, 5.355, 7.318], [9.557, 5.717, 12.818], [8.602, 1.874, 5.73], [4.077, 3.533, 10.055], [1.222, 7.476, 7.993], [6.362, 3.542, 5.669], [3.753, 7.246, 7.094], [2.174, 0.802, 6.884], [4.746, 6.16, 11.888], [5.979, 4.816, 6.599], [10.334, 9.829, 8.478], [5.356, 10.391, 7.768], [4.13, 4.898, 9.196], [1.809, 9.721, 6.855], [1.263, 5.377, 11.428], [3.9, 3.324, 11.651], [3.577, 0.885, 6.063], [9.301, 0.821, 10.495], [4.228, 4.672, 12.46], [7.019, 7.268, 17.046], [8.545, 7.534, 8.449], [7.322, 5.895, 22.538], [0.234, 2.09, 18.587], [2.07, 7.014, 22.835], [2.116, 7.196, 20.718], [2.114, 5.618, 16.758], [9.072, 1.763, 22.836], [7.296, 2.272, 18.604], [7.32, 8.422, 22.346], [3.877, 4.725, 18.643], [3.82, 4.431, 23.935], [3.812, 3.174, 22.352], [5.571, 8.387, 24.298], [2.07, 1.766, 22.836], [5.183, 10.356, 17.314], [5.572, 7.013, 22.83], [3.82, 9.68, 23.933], [2.073, 5.58, 24.364], [5.299, 9.794, 20.189], [10.164, 9.9, 18.93], [0.317, 8.421, 22.348], [7.083, 8.694, 20.276], [10.279, 1.602, 15.039], [3.778, 3.271, 20.183], [5.574, 5.579, 24.358], [0.319, 3.172, 22.354], [5.547, 7.22, 20.721], [5.763, 0.924, 18.974], [5.572, 1.763, 22.834], [9.071, 3.136, 24.306], [2.068, 8.388, 24.304], [5.571, 0.327, 24.361], [2.072, 0.329, 24.362], [3.82, 0.648, 22.542], [7.32, 3.171, 22.35], [6.721, 7.703, 18.595], [9.181, 6.054, 18.965], [7.406, 3.497, 20.251], [0.37, 3.185, 20.224], [3.746, 8.52, 20.279], [7.383, 5.112, 18.905], [8.969, 3.41, 14.209], [0.32, 9.676, 23.933], [7.321, 9.676, 23.931], [9.072, 0.326, 24.363], [9.051, 1.997, 20.64], [9.11, 0.889, 16.451], [3.797, 7.286, 18.683], [9.067, 1.022, 18.492], [8.964, 7.55, 20.473], [7.322, 0.646, 22.544], [2.208, 5.976, 18.856], [5.475, 5.886, 19.028], [9.07, 8.384, 24.301], [0.486, 8.626, 20.138], [5.553, 4.457, 20.48], [7.322, 4.429, 23.931], [5.666, 1.987, 20.736], [9.07, 5.578, 24.36], [4.066, 1.979, 18.7], [0.322, 4.428, 23.937], [2.076, 2.068, 20.749], [5.57, 3.139, 24.302], [2.215, 9.632, 19.799], [0.322, 0.645, 22.543], [0.323, 5.893, 22.544], [2.07, 3.138, 24.308], [9.073, 7.012, 22.831], [3.812, 8.423, 22.348], [9.275, 4.592, 20.411], [3.82, 5.897, 22.543], [0.084, 4.721, 18.201], [0.486, 7.207, 18.734], [2.184, 0.611, 17.619], [8.072, 9.093, 13.342], [4.061, 6.268, 15.124], [6.047, 10.697, 14.865], [6.857, 10.284, 13.382], [1.029, 10.63, 15.222], [9.756, 8.472, 15.184], [5.908, 6.112, 16.874], [4.155, 8.844, 15.36], [1.949, 4.513, 20.18], [4.874, 2.195, 12.203], [7.582, 10.283, 19.26], [7.415, 7.992, 11.04], [3.832, 7.237, 12.583], [7.518, 3.795, 11.896], [0.723, 4.59, 16.572], [0.915, 2.954, 16.044], [2.748, 9.482, 13.159]]}, "run_times": ["melt and quench of 2 cells with the learned potential PET-MAD, 64 runs (162 atoms): 2,371 to 5,927 s each on 4 vCPUs (AMD EPYC, Intel Xeon).", "r²SCAN relaxation, 126 runs (162 atoms): 121 to 983 s each on 16 vCPUs (AMD EPYC, Intel Xeon).", "HSE06 single point, 4 runs (162 atoms): 377 to 1,024 s each on 16 vCPUs (AMD EPYC, Intel Xeon).", "r²SCAN relaxation (162 atoms): 635 s on 16 vCPUs (AMD EPYC)."]}